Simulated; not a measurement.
{"formula": "BaH4I2O10·2H2O", "space_group": "C2/c", "property": "band gap", "method": {"name": "HSE06, without phonons or spin–orbit coupling, but for the values that name the coupling", "program": "dft", "known_error": "In our tests on crystals other than halides to which it gave 4 to 6 eV, HSE06 missed 14 measured band gaps by 0.4 eV on average, nearly always too narrow, and 28 edges of absorption by as much, either way."}, "notes": ["The change that spin–orbit coupling makes to the gap is from HSE06 made self-consistent with it."], "structure": {"cell": {"a": 12.757, "b": 7.978, "c": 9.471, "beta": 94.37}, "sites": [["Ba", "4e", 0, 0.063, 0.25], ["H", "8f", 0.0075, 0.284, 0.9641], ["H", "8f", 0.1181, 0.1995, 0.9959], ["H", "8f", 0.1241, 0.502, 0.6042], ["H", "8f", 0.1985, 0.2544, 0.7822], ["I", "8f", 0.2141, 0.3959, 0.3965], ["O", "8f", 0.044, 0.1767, 0.9721], ["O", "8f", 0.1025, 0.44, 0.515], ["O", "8f", 0.1192, 0.3761, 0.2473], ["O", "8f", 0.171, 0.1666, 0.7135], ["O", "8f", 0.1915, 0.1511, 0.4328], ["O", "8f", 0.244, 0.1106, 0.1047]], "relaxed_in": "r²SCAN", "starting_structure": "a calculated one from the Materials Project"}, "values": {"band_gap_eV": 4.15, "gap_type": "direct", "valence_top_at": "Γ", "conduction_bottom_at": "Γ", "least_direct_gap_eV": 4.15, "band_gap_with_spin_orbit_eV": 4.15, "least_direct_gap_with_spin_orbit_eV": 4.15}, "ground_state": {"method": "r²SCAN", "program": "dft", "energy_above_hull_meV_per_atom": 48, "band_gap_eV": 2.94, "band_gap_with_spin_orbit_eV": 2.94, "magnetic_order": "none"}, "run_times": {"this_property": ["HSE06 single point with band energies, 2 runs (46 atoms): 18 s (9 k-points, bands at 1 k-point) and 36 s (18 k-points, bands at 5 k-points) on 16 vCPUs (AMD EPYC).", "HSE06+SOC single point with band energies (46 atoms, 9 k-points, bands at 1 k-point): 72 s on 32 vCPUs (AMD EPYC).", "Together these used 53 vCPU-minutes."]}}